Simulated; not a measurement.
{"formula": "TiV7O12", "space_group": "P1", "property": "Bader charges", "method": {"name": "r²SCAN+U (U = 1.4 eV on Ti and 1 eV on V), with Bader's analysis of the density", "program": "our DFT code", "known_error": "In our tests on over 100 crystals, our DFT code's and VASP's mean charges of an element differed by 0.01 e in the median, and by about 0.3 e at most, in perchlorates, where our DFT code's match a calculation with all the electrons."}, "notes": ["Sites are numbered by element in the order of the structure's list, and are given only where an element's atoms differ by 0.05 e or more.", "A Bader charge is not an oxidation state: in a salt it's usually smaller, and in an alloy it also counts how the atoms share the space.", "Our own script averages the atoms' charges, and gives any maximum of the density on a bond between two like atoms of a non-metal or metalloid to those atoms.", "The remaining notes are on the crystal's structure and ground state.", "In our tests on oxides, the gap in r²SCAN with a U missed measured ones by 0.5 eV on average, and was about as often too wide as too narrow.", "r²SCAN+U can choose the wrong magnetic order, or give one to a crystal that really has none."], "caution": "The crystal's structure or ground state is in some doubt; see the notes after the results.", "structure": {"cell": {"a": 5.021, "b": 5.482, "c": 7.461, "alpha": 96.56, "beta": 90, "gamma": 89.73}, "sites": [["Ti", "1a", -0.0074, 0.0037, -0.0022], ["V", "1a", -0.0054, 0.4114, 0.2979], ["V", "1a", 0.4973, 0.5171, 0.4896], ["V", "1a", 0.4956, 0.9069, 0.7904], ["V", "1a", 0.4953, 0.5067, 0.9921], ["V", "1a", 0.501, 0.9005, 0.3005], ["V", "1a", 0.9962, 0.0157, 0.4921], ["V", "1a", 0.9969, 0.4061, 0.7929], ["O", "1a", 0.1491, 0.3611, 0.5505], ["O", "1a", 0.1451, 0.0566, 0.2317], ["O", "1a", 0.1806, 0.7122, 0.8986], ["O", "1a", 0.3058, 0.2001, 0.8969], ["O", "1a", 0.3403, 0.8668, 0.5503], ["O", "1a", 0.3396, 0.5507, 0.2338], ["O", "1a", 0.6445, 0.5582, 0.7438], ["O", "1a", 0.6611, 0.8626, 0.043], ["O", "1a", 0.6918, 0.2111, 0.3935], ["O", "1a", 0.8144, 0.7117, 0.3956], ["O", "1a", 0.8499, 0.0586, 0.7451], ["O", "1a", 0.843, 0.3559, 0.0405]], "relaxed_in": "r²SCAN+U (U = 1.4 eV on Ti and 1 eV on V)", "starting_structure": "a guess, made by putting other elements into another crystal's structure, and relaxing or resizing it with learned potentials"}, "values": {"mean_charges_e": {"Ti": 2.34, "V": 1.89, "O": -1.3}, "charges_of_unlike_sites_e": {"V1": 1.9, "V2": 1.84, "V3": 1.92, "V4": 1.94, "V5": 1.79, "V6": 1.92, "V7": 1.94}, "mean_basin_volumes_Å3": {"Ti": 7.0, "V": 8.1, "O": 11.7}}, "ground_state": {"method": "r²SCAN+U", "program": "our DFT code", "energy_above_hull_meV_per_atom": 1, "magnetic_order": "antiferromagnetic"}, "notes_on_the_results": {"notes": ["The remaining notes are on the crystal's structure and ground state.", "Against the structure on which the magnetic orders were first compared, the lowest one's relaxation strains the crystal by up to 1.1% and shifts atoms by up to 0.08 Å."]}, "run_times": {"this_property": ["Our DFT code, r²SCAN+U single point with Bader charges (40 atoms, 96 k-points, spin-polarised): 2.8 min on 16 vCPUs (AMD EPYC)."]}}